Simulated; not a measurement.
{"formula": "La7TcBr12", "space_group": "R-3", "property": "electric field gradients and quadrupole couplings", "method": {"name": "r²SCAN+rVV10", "program": "dft", "known_error": "In our tests on 74 crystals, none a known magnet or with a U, 83 quadrupole couplings lay typically 10% from the measured ones, but small ones can be far off, and in four salts with nearly degenerate d orbitals Fe's Mössbauer splittings were mostly 1.6 to 3 times too large."}, "notes": ["The gradients are for atoms at rest. Vzz is the tensor's principal value of largest size. A coupling is the size of eQVzz/h, for the isotope's tabulated quadrupole moment Q (Stone, IAEA, INDC(NDS)-0833, 2021). A site's number counts its element's sites in the structure's order.", "The remaining notes are on the crystal's structure and ground state.", "r²SCAN+rVV10 can choose the wrong magnetic order, or give one to a crystal that really has none."], "caution": "Some of these results are doubtful; see the notes after them.", "values": {"sites": {"La1": {"Vzz_1e21_V_per_m2": -1.2, "asymmetry": 0.05, "isotope": "139La", "quadrupole_coupling_size_MHz": 5.99, "highest_NQR_line_MHz": 1.28}, "La2": {"Vzz_1e21_V_per_m2": -3.39, "asymmetry": 0.31, "isotope": "139La", "quadrupole_coupling_size_MHz": 16.9, "highest_NQR_line_MHz": 3.58}, "Tc": {"Vzz_1e21_V_per_m2": 2.02, "asymmetry": 0.11, "isotope": "99Tc", "quadrupole_coupling_size_MHz": 6.3, "highest_NQR_line_MHz": 1.05}, "Br1": {"Vzz_1e21_V_per_m2": -7.65, "asymmetry": 0.89, "Vzz_axis": "at 90° to its shortest bond (to La)", "isotope": "79Br", "quadrupole_coupling_size_MHz": 57.1, "highest_NQR_line_MHz": 32.1}, "Br2": {"Vzz_1e21_V_per_m2": 2.04, "asymmetry": 0.92, "Vzz_axis": "towards a neighbouring La", "isotope": "79Br", "quadrupole_coupling_size_MHz": 15.2, "highest_NQR_line_MHz": 8.6}}}, "structure": {"cell": {"a": 15.407, "c": 10.295}, "sites": [["La", "3a", 0, 0, 0], ["La", "18f", 0.0434, 0.1653, 0.3405], ["Tc", "3b", 0, 0, 0.5], ["Br", "18f", 0.0254, 0.5883, 0.1627], ["Br", "18f", 0.0496, 0.1867, 0.8468]], "relaxed_in": "r²SCAN+rVV10", "starting_structure": "a calculated one from the Alexandria database"}, "ground_state": {"method": "r²SCAN+rVV10", "program": "dft", "energy_above_hull_meV_per_atom": 17, "magnetic_order": "antiferromagnetic"}, "notes_on_the_results": {"notes": ["By Löwdin's projections, Br1's p orbital along the axis of Vzz holds 1.87 electrons, and the two across it 1.76 each on average; Br2's p orbital along the axis of Vzz holds 1.77 electrons, and the two across it 1.79 each on average. These counts move charge from anions to cations, so they compare only between sites with like neighbours, and to about 0.03 electron. In our tests an imbalance of under 0.2 electron followed the gradient poorly.", "The gradients are those of the magnetic state, whose order, uneven filling of the orbitals or slight distortion can give a site a gradient or an asymmetry that the structure's symmetry forbids. Where it makes a site's atoms differ, the largest is given. Vzz runs from −3.39 to −3.21 at La2. An NQR line leaves out the hyperfine field of that order, which would split it.", "Where the asymmetry is near 1, Vzz's sign and axis say little.", "The remaining notes are on the crystal's structure and ground state.", "In r²SCAN+rVV10, a gap as narrow as this crystal's is often half the real one, or less."]}, "run_times": {"this_property": ["r²SCAN+rVV10 single point with electric field gradients (40 atoms, 32 k-points, spin-polarised): 29 min on 32 vCPUs (Intel Xeon).", "r²SCAN+rVV10 single point, with its SCF unconverged (40 atoms, 32 k-points, spin-polarised): 34 min on 16 vCPUs (Intel Xeon).", "r²SCAN+rVV10 single point (40 atoms, 32 k-points, spin-polarised): 20 min on 32 vCPUs (Intel Xeon).", "Together these used 35 vCPU-hours."]}}